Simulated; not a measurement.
{"formula": "CuScSnSe3", "space_group": "P2_1/m", "property": "spin–orbit splittings at the band edges", "method": {"name": "r²SCAN with spin–orbit coupling", "program": "dft", "known_error": "In our tests on 11 semiconductors with no atom heavier than tellurium, r²SCAN's split-off energies were typically 5% under the measured ones (in Carrier and Wei, arXiv:cond-mat/0403409), while its gaps are usually too narrow, and its spin splittings have had only one test against measurement (Sakano et al., arXiv:1205.3005)."}, "notes": ["The bands, and so the gap, were made self-consistent with spin–orbit coupling, with no atom moved.", "The crystal has an inversion, which with time reversal keeps every level twofold, so no band's spins are split.", "Coordinates of k are in the reciprocal axes of the conventional cell.", "The remaining notes are on the crystal's structure and ground state.", "r²SCAN puts Cu's and Ag's filled d levels too high, so such a compound's gap is typically 0.6 to 1.1 eV too narrow, and can close."], "caution": "The crystal's structure or ground state is in some doubt; see the notes after the results.", "structure": {"cell": {"a": 8.185, "b": 3.919, "c": 8.803, "beta": 104.96}, "sites": [["Cu", "2e", 0.0794, 0.25, 0.0819], ["Sc", "2e", 0.6763, 0.25, 0.6658], ["Sn", "2e", 0.1963, 0.25, 0.7407], ["Se", "2e", 0.1046, 0.25, 0.3661], ["Se", "2e", 0.5601, 0.25, 0.3437], ["Se", "2e", 0.7626, 0.25, 0.9809]], "relaxed_in": "r²SCAN", "starting_structure": "a calculated one from the Open Quantum Materials Database"}, "values": {"r²SCAN_gap_without_the_coupling_eV": 1.0, "r²SCAN_gap_with_the_coupling_eV": 0.98, "valence_top_at": "near k = (0.35, 0.05, −0.46)", "conduction_bottom_at": "near k = (0.02, 0, 0.19)", "valence_spin_splitting_meV": 0, "valence_spin_splitting_coefficient_α_eV_Å": 0, "conduction_spin_splitting_meV": 0, "conduction_spin_splitting_coefficient_α_eV_Å": 0}, "ground_state": {"method": "r²SCAN", "program": "dft", "energy_above_hull_meV_per_atom": 51, "magnetic_order": "none"}, "notes_on_the_results": {"notes": ["Without the coupling, neither edge is a threefold level that lies clear of the other bands, so no split-off energy is given.", "The remaining notes are on the crystal's structure and ground state.", "The crystal's relaxation moved far from the starting structure."]}, "run_times": {"this_property": ["r²SCAN+SOC single point with band energies (12 atoms, 36 k-points, with a search for the band edges over many further k-points): 10 s on 16 vCPUs (AMD EPYC)."]}}